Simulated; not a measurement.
{"title": "Selective deposition: H₂ [hydrogen] on what Mo(NtBu)₂(NMe₂)₂ [bis(tert-butylimido)bis(dimethylamido)molybdenum] leaves on amorphous Ta₂O₅ with 4.7 OH per nm²", "notation": "A star marks what is bound to the surface. NtBu is tert-butylimido and NMe₂ is dimethylamido. Where an atom is called the face's, it may be the fragment's.", "series": [{"series": "Selective deposition: H₂ [hydrogen] on what Mo(NtBu)₂(NMe₂)₂ [bis(tert-butylimido)bis(dimethylamido)molybdenum] leaves on each surface", "what_changes": "the surface"}, {"series": "Selective deposition: H₂ [hydrogen] on what each precursor leaves on amorphous Ta₂O₅ with 4.7 OH per nm²", "what_changes": "the precursor"}, {"series": "Selective deposition: each co-reactant on what Mo(NtBu)₂(NMe₂)₂ [bis(tert-butylimido)bis(dimethylamido)molybdenum] leaves on amorphous Ta₂O₅ with 4.7 OH per nm²", "what_changes": "the co-reactant"}], "method": {"slab": "The slab was cut from a glass that the learned potential PET-MAD-S 1.6 quenched from the melt, and that r²SCAN+rVV10 relaxed to zero stress. Its lower part is held, and carries three split water molecules. That potential placed the water, and annealed the slab, and r²SCAN+rVV10 then chose among several forms. It carries the product of the fastest first reaction that was found, O–H* + Mo(NtBu)₂(NMe₂)₂ → O–Mo(NtBu)₂(NMe₂)* + HNMe₂. For this record DFT relaxed all but the 49 held atoms of the slab's 139 (MoTa₂₄C₁₀H₃₅N₃O₆₆), in a periodic cell of 11.13 by 11.42 Å at 92° (1.27 nm²) that is 32.5 Å high.", "dft": "Plane-wave PAW DFT, with a cutoff of 540 eV (around which the plane waves fade out), the Γ point alone, Gaussian smearing of 0.01 eV and a dipole correction. Each gas is one molecule in a box, at the same cutoff. Structures were converged on r²SCAN+rVV10's own forces, to 0.03 eV/Å unless a doubt says otherwise, by our optimiser, in which a learned potential only chooses the next point. Each energy is then a single point with a search for lower electronic states, magnetic ones included. The values in HSE06-D3(BJ), optB88-vdW, rev-vdW-DF2 and ωB97M-V are such single points on r²SCAN+rVV10's structures, and not those methods' own minima or saddles.", "search_for_poses": "The bound state is the lowest unreacted one that the searches for reactions met, so only places near the reacting sites were tried.", "search_for_reactions": "The sorts of reaction were chosen by rule, from the molecule's groups and the face's sites. Each was searched with the potential PET-MAD (PET-MAD-S 1.6, learned from r²SCAN without spin), with D3(BJ) added, from many docked starts at a few sites of each kind, by climbing from half-made bonds and by driving them. A second search with a learned potential proposed further paths. DFT followed the likeliest paths of the likeliest sorts, going by their tops and by how firmly their products are held. A product is its own path's, and a lower one may lie at another site. A saddle has a negative curvature in DFT, and was followed down on both sides. No barrier was searched for between the gas, the bound state and a path's own start. A lower path, or another reaction altogether, may exist.", "warnings": "The optimiser's points go through the program's interface for dynamics, which can warn of a trajectory's energy whenever the search jumps to an unrelated structure. A real change of electronic state at a given structure shows against its single point, and is then listed as a doubt.", "states": "All of these are r²SCAN+rVV10's, unless a key names another method. An atom's number is its place in the cell, and a bonded neighbour is any atom within about 1.3 times the sum of the covalent radii, which at a saddle can be a mere contact. Energies count from the surface before the step, with any arriving gas far away. An imaginary wavenumber is from DFT's curvature along a direction that the optimiser's model gave, so its size is a lower limit. A slab's gap and edges are those of the whole thin slab at its k-points, surface states and underside included, so they aren't the material's own. Where a molecule has no bound empty level, its LUMO is a state of its box. The dipole is the whole cell's, and is positive where its positive end is on top. Lists of vibrations hold the other atoms still, and so can give a smaller imaginary one. Positions are those of the molecule and the atoms that hold it, with the vacuum along +z."}, "known_errors": ["This method's transition states missed our check against measurements: r²SCAN+rVV10 put 18 of 19, mostly of small molecules on silicon and metals, lower against the gas than experiments do, and was off by 0.38 eV on average (76% of their mean size, or 3.7 decades in a rate at 250 °C), and rev-vdW-DF2 by 0.30 eV (59%). A second check judged r²SCAN+rVV10's mean errors by pass marks that we fixed beforehand. Its measurements are mostly of small molecules, and its desorptions mostly of weakly bound ones, near 200 K. The 55 free-energy barriers to desorption from metals were 22% off, mostly too high, which passes, but is no better than guessing one value for all (rev-vdW-DF2 was 30% off, mostly too low, and misses). Without Au and Ag r²SCAN+rVV10's error is 32%, which would miss. The 31 on bare oxides and graphite were 18% off, which passes (rev-vdW-DF2 was 29% off, and misses). The 20 prefactors of desorption were 1.5 decades off, mostly too high, which only just passes, but is no better than guessing one value for all. The 16 free-energy barriers to a first reaction on metals were 26% off, mostly too low, which misses (rev-vdW-DF2 was 26% off, mostly too low, and misses). The 14 free-energy barriers to a layer's decomposition on metals were 51% off, mostly too high, which misses, and is no better than guessing one value for all (rev-vdW-DF2 was 50% off, and misses). The worst was four times too high, in a perfect layer that left its fragments no free site, and 3 more layers gave no value. The 10 chances that a precursor reacts at a collision were 4.2 decades off, too high in 8, which misses, and is no better than guessing one value for all (rev-vdW-DF2 was 4.0 decades off, too high in 8, and misses). About half of those references are our estimates from the dose that saturates a face, whereas the calculation is for its best site. The 12 chances that H₂ or CH₄ reacts at a collision with a metal were 1.6 decades off, too high in 12, which passes (rev-vdW-DF2 was 1.0 decades off, too high in 10, and passes). The 43 full layers' densities were 27% off, which misses. On metals the outcome was right for 42 of 43 molecules that react on heating, and 18 of 27 that leave whole, which misses. Another 5 of its slowest cases hadn't ended. No rate was checked for a precursor of Mo, Ru or Hf, on a native oxide, or for any precursor on a layer.", "In r²SCAN+rVV10, 39 bound states moved by 0.02 eV on average (1% of the binding), and by 0.2 eV at most. The tops of 34 fastest reactions moved by 0.11 eV (11% of the barrier): four were lower by 0.1 to 0.5 eV, and three were higher, the worst by 0.8 and 1.2 eV. Once a slower reaction's top fell by 0.5 eV, which made it the fastest. Both searches share their potentials and their rules for sites, so they can miss the same path.", "Outside the rates, energies are electronic ones, extrapolated to no smearing, with no zero-point, thermal or entropy terms and no spin–orbit coupling. They hold for this slab and coverage, and the slab's size wasn't varied for this case.", "The face is one ideal slab, without steps, defects or impurities other than any that its description names, and it carries one such molecule in each cell.", "These are calculated steps on ideal slabs, and no forecast of whether or where a film grows, even where the methods agree. A rule that we built on such steps called 22 of 50 published cases of selective deposition rightly (44%), where always saying “no selectivity” gets 25.", "The Ta₂O₅ slab isn't in its lowest form. The values here count from the slab as it was prepared, unless they say otherwise."], "doubts": ["This is one patch of 1.3 nm² of one glass, whose sites differ from each other and from other patches'.", "Some of these results are doubtful; see the notes after them."], "binding": {"reference": "The binding counts from another form of the surface, 0.04 eV below the prepared one in r²SCAN+rVV10, which was met in this search, so that the surface's own rearrangement isn't taken for binding. “The surface alone” below is that form, whose levels and dipole can differ from the prepared one's.", "value": {"quantity": "adsorption energy, which is negative where it binds. With its sign turned it's the barrier to desorption, if none lies in the way of adsorption", "eV": {"r²SCAN+rVV10": -0.12, "HSE06-D3(BJ)": -0.15, "optB88-vdW": -0.15, "rev-vdW-DF2": -0.11, "ωB97M-V": -0.14}, "agreement": "The slab's 5 methods with dispersion agree on the sign, and span 0.04 eV, or 33% of r²SCAN+rVV10's value."}, "held_by": "no bond or hydrogen bond, going by distances", "shortest_distances_Å": {"its H to the face's H": 2.19}, "states": {"the surface alone": {"bonded_neighbours_Å": {"H101": "O84 0.96"}, "bader_charges_e": {"H101": 0.6}, "gap_eV": {"r²SCAN+rVV10": 2.79, "HSE06-D3(BJ)": 3.66}, "band_edges_from_the_vacuum_eV": {"r²SCAN+rVV10": {"highest_filled": -5.28, "lowest_empty": -2.5}, "HSE06-D3(BJ)": {"highest_filled": -5.85, "lowest_empty": -2.19}}, "dipole_e_Å": 0.63}, "the free molecule": {"bonded_neighbours_Å": {"H140": "H141 0.74", "H141": "H140 0.74"}, "bader_charges_e": {"H140": 0.0, "H141": 0.0}, "homo_lumo_gap_eV": {"r²SCAN+rVV10": 10.91, "HSE06-D3(BJ)": 11.49}}, "the bound molecule": {"bonded_neighbours_Å": {"H101": "O84 0.97", "H140": "H141 0.75", "H141": "H140 0.75"}, "bader_charges_e": {"H101": 0.6, "H140": 0.03, "H141": -0.02, "sum over the atoms from the gas": 0.0}, "gap_eV": {"r²SCAN+rVV10": 2.8, "HSE06-D3(BJ)": 3.68}, "dipole_e_Å": 0.64}}, "vibrations": {"method": "r²SCAN+rVV10, harmonic, with imaginary wavenumbers written as negative", "moving_atoms": "H2", "zero_point_energy_less_the_reactants_eV": 0.07, "wavenumbers_per_cm": [4340, 408, 305, 196, 142, 130]}, "positions_Å": "O84 5.40 9.72 16.15; H101 6.05 9.12 16.53; H140 7.70 7.88 17.28; H141 7.36 7.97 17.95"}, "reactions": [{"sort": "transfer of its hydrogen to the fragment's NMe₂", "equation": "Mo(NtBu)₂(NMe₂)* + H₂ → MoH(NtBu)₂* + HNMe₂", "reacting_bonds": {"where_the_path's_search_began": "at the grafted Mo, with the molecule's hydrogen going straight to the NMe₂", "bonds_to_form": ["H141–N132", "Mo102–H140"], "bonds_to_break": ["H140–H141"], "bonds_free_to_break_or_stay": ["Mo102–N132"]}, "outcome": "One saddle was found on the path.", "reference": "Its energies count from another form of the surface, 0.04 eV below the prepared one in r²SCAN+rVV10.", "values": [{"quantity": "barrier, from the bound molecule to the highest saddle", "eV": {"r²SCAN+rVV10": 1.2, "HSE06-D3(BJ)": 1.24, "optB88-vdW": 1.31, "rev-vdW-DF2": 1.26, "ωB97M-V": 1.34}, "agreement": "The slab's 5 methods with dispersion span 0.14 eV, or 12% of r²SCAN+rVV10's value."}, {"quantity": "energy of the highest saddle, from the reactants apart", "eV": {"r²SCAN+rVV10": 1.08, "HSE06-D3(BJ)": 1.09, "optB88-vdW": 1.16, "rev-vdW-DF2": 1.14, "ωB97M-V": 1.2}, "agreement": "The slab's 5 methods with dispersion agree on the sign, and span 0.12 eV, or 11% of r²SCAN+rVV10's value."}, {"quantity": "reaction energy with all the products on the surface, from the reactants apart", "eV": {"r²SCAN+rVV10": -0.44, "HSE06-D3(BJ)": -0.52, "optB88-vdW": -0.3, "rev-vdW-DF2": -0.27, "ωB97M-V": -0.66}, "agreement": "The slab's 5 methods with dispersion agree on the sign, and span 0.39 eV, or 89% of r²SCAN+rVV10's value."}, {"quantity": "reaction energy with the by-product in the gas, from the reactants apart", "eV": {"r²SCAN+rVV10": 0.85, "HSE06-D3(BJ)": 0.76, "optB88-vdW": 1.0, "rev-vdW-DF2": 0.87, "ωB97M-V": 0.67}, "agreement": "The slab's 5 methods with dispersion agree on the sign, and span 0.33 eV, or 39% of r²SCAN+rVV10's value."}, {"quantity": "desorption energy of the by-product, which includes the surface's relaxation afterwards, with no barrier searched for", "eV": {"r²SCAN+rVV10": 1.29, "HSE06-D3(BJ)": 1.27, "optB88-vdW": 1.3, "rev-vdW-DF2": 1.14, "ωB97M-V": 1.33}, "agreement": "The slab's 5 methods with dispersion agree on the sign, and span 0.19 eV, or 15% of r²SCAN+rVV10's value."}], "notes": ["HSE06-D3(BJ)'s values are less sure, since the program warned of the saddle (dispersion reference change)."], "states": [{"state": "the path's start", "is": "a minimum", "energy_eV": -0.01, "lengths_Å": {"H141–N132": 3.51, "Mo102–H140": 3.33, "H140–H141": 0.74, "Mo102–N132": 1.94}}, {"state": "the saddle", "is": "a saddle", "energy_eV": 1.08, "lengths_Å": {"H141–N132": 1.5, "Mo102–H140": 1.91, "H140–H141": 0.95, "Mo102–N132": 2.11}, "angles_deg": {"H140–H141–N132": 148, "Mo102–N132–H141": 60, "H141–H140–Mo102": 74, "N132–Mo102–H140": 72}, "imaginary_wavenumber_per_cm": 1119, "bonded_neighbours_Å": {"Mo102": "N121 1.74, N107 1.76, N132 2.11, H141 1.89, H140 1.91, O82 2.00", "N132": "C131 1.45, C133 1.46, Mo102 2.11", "H140": "H141 0.95, Mo102 1.91", "H141": "H140 0.95, Mo102 1.89"}, "bader_charges_e": {"Mo102": 2.28, "N132": -1.19, "H140": -0.28, "H141": 0.23}, "gap_eV": {"r²SCAN+rVV10": 2.65, "HSE06-D3(BJ)": 3.57}, "dipole_e_Å": 0.76}, {"state": "the path's end", "is": "a minimum", "energy_eV": -0.44, "lengths_Å": {"H141–N132": 1.01, "Mo102–H140": 1.73, "H140–H141": 2.16, "Mo102–N132": 2.36}, "bonded_neighbours_Å": {"Mo102": "H140 1.73, N121 1.73, N107 1.75, N132 2.36, O82 2.04", "N132": "H141 1.01, C131 1.47, C133 1.48, Mo102 2.36", "H140": "Mo102 1.73", "H141": "N132 1.01"}, "bader_charges_e": {"Mo102": 2.16, "N132": -1.08, "H140": -0.36, "H141": 0.38}, "gap_eV": {"r²SCAN+rVV10": 3.27, "HSE06-D3(BJ)": 4.18}, "dipole_e_Å": 0.65}, {"state": "the surface after the step", "is": "a minimum", "lengths_Å": {"Mo102–H140": 1.71}, "bonded_neighbours_Å": {"Mo102": "H140 1.71, N121 1.73, N107 1.74, O82 1.95", "H140": "Mo102 1.71"}, "bader_charges_e": {"Mo102": 2.14, "H140": -0.34}, "gap_eV": {"r²SCAN+rVV10": 3.26, "HSE06-D3(BJ)": 4.17}, "band_edges_from_the_vacuum_eV": {"r²SCAN+rVV10": {"highest_filled": -6.14, "lowest_empty": -2.88}, "HSE06-D3(BJ)": {"highest_filled": -6.72, "lowest_empty": -2.55}}, "dipole_e_Å": 0.46}, {"state": "the leaving gas", "is": "a molecule of C₂H₇N", "lengths_Å": {"H141–N132": 1.01}, "bonded_neighbours_Å": {"N132": "H141 1.01, C133 1.45, C131 1.45", "H141": "N132 1.01"}, "bader_charges_e": {"N132": -1.03, "H141": 0.34}, "homo_lumo_gap_eV": {"r²SCAN+rVV10": 5.15, "HSE06-D3(BJ)": 5.61}}], "vibrations_at_its_top": {"method": "r²SCAN+rVV10, harmonic, with imaginary wavenumbers written as negative", "moving_atoms": "C2H8N", "zero_point_energy_less_the_reactants_eV": 0.12, "wavenumbers_per_cm": [3083, 3078, 3042, 2992, 2960, 2944, 1963, 1806, 1506, 1488, 1474, 1464, 1453, 1430, 1275, 1263, 1166, 1145, 1089, 1075, 1022, 930, 535, 498, 286, 259, 224, 204, 153, 119, 85, 64, -1107]}, "positions_Å": {"the saddle": "O82 8.69 4.26 17.53; Mo102 10.23 4.12 18.80; N107 11.50 3.26 17.93; N121 9.41 3.04 19.89; C131 9.16 7.01 18.70; N132 10.38 6.22 18.71; C133 11.56 6.96 18.30; H134 8.32 6.43 19.07; H135 9.27 7.90 19.34; H136 8.92 7.34 17.68; H137 11.54 7.20 17.23; H138 12.46 6.36 18.48; H139 11.66 7.90 18.87; H140 11.37 4.70 20.22; H141 10.95 5.48 19.89", "the surface after the step": "O82 8.66 4.22 17.59; Mo102 9.96 3.54 18.87; N107 11.33 2.79 18.11; N121 9.26 2.50 20.06; H140 10.77 4.64 19.90"}}, {"sort": "transfer of its hydrogen to the fragment's NtBu", "equation": "Mo(NtBu)₂(NMe₂)* + H₂ → MoH(NtBu)(NHtBu)(NMe₂)*", "reacting_bonds": {"where_the_path's_search_began": "at the grafted Mo, with the molecule's hydrogen going straight to the NtBu", "bonds_to_form": ["H141–N107", "Mo102–H140"], "bonds_to_break": ["H140–H141"]}, "outcome": "One saddle was found on the path. DFT relaxed another start to a lower form of the product than the path's end, and that gives the reaction energy. No way to it was joined.", "reference": "Its energies count from another form of the surface, 0.04 eV below the prepared one in r²SCAN+rVV10.", "values": [{"quantity": "barrier, from the bound molecule to the highest saddle", "eV": {"r²SCAN+rVV10": 1.4, "HSE06-D3(BJ)": 1.55, "optB88-vdW": 1.59, "rev-vdW-DF2": 1.46, "ωB97M-V": 1.62}, "agreement": "The slab's 5 methods with dispersion span 0.22 eV, or 16% of r²SCAN+rVV10's value."}, {"quantity": "energy of the highest saddle, from the reactants apart", "eV": {"r²SCAN+rVV10": 1.28, "HSE06-D3(BJ)": 1.41, "optB88-vdW": 1.44, "rev-vdW-DF2": 1.35, "ωB97M-V": 1.49}, "agreement": "The slab's 5 methods with dispersion agree on the sign, and span 0.21 eV, or 16% of r²SCAN+rVV10's value."}, {"quantity": "reaction energy with all the products on the surface, from the reactants apart", "eV": {"r²SCAN+rVV10": -0.12, "HSE06-D3(BJ)": -0.15, "optB88-vdW": 0.0, "rev-vdW-DF2": 0.01, "ωB97M-V": -0.21}, "agreement": "The slab's 5 methods with dispersion lie on both sides of zero, and span 0.22 eV, or 183% of r²SCAN+rVV10's value."}], "notes": ["HSE06-D3(BJ)'s values are less sure, since the program warned of the saddle (dispersion reference change)."], "states": [{"state": "the saddle", "is": "a saddle", "energy_eV": 1.28, "lengths_Å": {"H141–N107": 1.29, "Mo102–H140": 1.89, "H140–H141": 1.13}, "angles_deg": {"H140–H141–N107": 142, "H141–H140–Mo102": 71}, "imaginary_wavenumber_per_cm": 1316, "bonded_neighbours_Å": {"Mo102": "N121 1.73, N107 1.82, N132 1.96, H141 1.85, H140 1.89, O82 2.05", "N107": "H141 1.29, C104 1.45, Mo102 1.82", "H140": "Mo102 1.89", "H141": "N107 1.29, Mo102 1.85"}, "bader_charges_e": {"Mo102": 2.29, "N107": -1.18, "H140": -0.31, "H141": 0.28, "sum over the atoms from the gas": -0.03}, "gap_eV": {"r²SCAN+rVV10": 2.6, "HSE06-D3(BJ)": 3.4}, "dipole_e_Å": 0.7}, {"state": "the products together on the surface", "bonded_neighbours_Å": {"Mo102": "H140 1.70, N121 1.72, N107 1.92, N132 1.98, O82 2.09", "N107": "H141 1.03, C104 1.47, Mo102 1.92", "H140": "Mo102 1.70", "H141": "N107 1.03"}, "bader_charges_e": {"Mo102": 2.24, "N107": -1.14, "H140": -0.32, "H141": 0.45}, "gap_eV": {"r²SCAN+rVV10": 2.57, "HSE06-D3(BJ)": 3.46}, "dipole_e_Å": 0.62}]}], "rates": {"about": "Rates are by transition-state theory, from each named method's energies on r²SCAN+rVV10's structures, with a value for each temperature. The spread is the range of the methods' logarithms. rev-vdW-DF2 and optB88-vdW are close kin, so their agreement shows little. Gases are ideal, with their translation, rigid rotation, symmetry number and spin. Calculated vibrations are r²SCAN+rVV10's harmonic ones, of the whole molecule and of the surface's light atoms that it engages. A small imaginary one counts as real, and any under 50 cm⁻¹ is raised to that. Every site is taken to cover 0.2 nm², to match the calculated one, to ignore its neighbours and to trap each molecule that strikes it while it's empty. Desorption follows from that by detailed balance. “At once” marks a constant over kT/h, about 10¹³ s⁻¹, where this theory fails and no spread is given. A reaction's rate is how fast an unreacted site is converted for good, if that were its only reaction. A product can fall back until its by-product leaves, or until a further step uses it up, which is assumed to take a second. Only the time that a site spends unreacted is counted, so a rate can exceed that step's. The rate includes the wait for a molecule, so it can't exceed the collisions, and methods that all reach that limit may still differ on the barrier. Tunnelling, other conformers and a weakly bound molecule's free gliding are left out, so the spread isn't the whole error. These are single steps on an ideal face, and not rates of growth.", "celsius": [150, 250, 350, 450], "gas_pressure_Pa": 10, "log10_collisions_with_a_site_per_second": [5.3, 5.2, 5.2, 5.1], "the_whole_molecule": {"vibrations": "calculated", "entropy_of_adsorption_J_per_mol_K_at_250_C_and_1_bar": -82, "desorption": {"log10_rate_constant_per_second": {"r²SCAN+rVV10": ["at once", "at once", 13.1, 13.1], "rev-vdW-DF2": ["at once", "at once", "at once", 13.1], "optB88-vdW": [12.6, 12.7, 12.8, 12.9], "HSE06-D3(BJ)": [12.7, 12.8, 12.9, 12.9], "ωB97M-V": [12.8, 12.9, 12.9, 13.0], "spread": [null, null, null, 0.2]}}, "log10_share_of_sites_taken_if_it_did_not_react": {"r²SCAN+rVV10": [-7.7, -7.8, -7.9, -7.9], "rev-vdW-DF2": [-7.8, -7.9, -7.9, -8.0], "optB88-vdW": [-7.3, -7.5, -7.6, -7.7], "HSE06-D3(BJ)": [-7.4, -7.6, -7.7, -7.8], "ωB97M-V": [-7.5, -7.7, -7.8, -7.8], "spread": [0.5, 0.4, 0.3, 0.3]}}, "reactions": [{"equation": "Mo(NtBu)₂(NMe₂)* + H₂ → MoH(NtBu)₂* + HNMe₂", "vibrations": "calculated", "over_its_transition_state_from_the_bound_molecule": {"log10_prefactor_per_second_at_250_C": 10.3, "arrhenius_activation_energy_eV_at_250_C": {"r²SCAN+rVV10": 1.17, "rev-vdW-DF2": 1.23, "optB88-vdW": 1.29, "HSE06-D3(BJ)": 1.21, "ωB97M-V": 1.31}, "log10_rate_constant_per_second": {"r²SCAN+rVV10": [-3.6, -0.9, 0.9, 2.1], "rev-vdW-DF2": [-4.3, -1.5, 0.4, 1.7], "optB88-vdW": [-5.0, -2.1, -0.1, 1.3], "HSE06-D3(BJ)": [-4.1, -1.4, 0.5, 1.9], "ωB97M-V": [-5.3, -2.3, -0.3, 1.2], "spread": [1.7, 1.4, 1.2, 0.9]}}, "log10_reverse_rate_constant_per_second": {"r²SCAN+rVV10": [-2.7, 0.4, 2.5, 4.0], "rev-vdW-DF2": [-1.5, 1.3, 3.3, 4.7], "optB88-vdW": [-2.1, 0.9, 2.9, 4.4], "HSE06-D3(BJ)": [-3.8, -0.5, 1.8, 3.4], "ωB97M-V": [-6.8, -2.9, -0.3, 1.7], "spread": [5.3, 4.2, 3.6, 3.0]}, "desorption_of_its_by_product": {"log10_prefactor_per_second_at_250_C": 17.4, "arrhenius_activation_energy_eV_at_250_C": {"r²SCAN+rVV10": 1.14, "rev-vdW-DF2": 0.99, "optB88-vdW": 1.15, "HSE06-D3(BJ)": 1.12, "ωB97M-V": 1.18}, "log10_rate_constant_per_second": {"r²SCAN+rVV10": [3.8, 6.4, 8.2, 9.4], "rev-vdW-DF2": [5.6, 7.9, 9.4, 10.5], "optB88-vdW": [3.7, 6.3, 8.1, 9.3], "HSE06-D3(BJ)": [4.1, 6.6, 8.4, 9.6], "ωB97M-V": [3.4, 6.1, 7.9, 9.2], "spread": [2.2, 1.8, 1.5, 1.3]}}, "log10_chance_that_a_colliding_molecule_reacts_before_it_leaves": {"r²SCAN+rVV10": [-16.6, -14.0, -12.2, -10.9], "rev-vdW-DF2": [-17.4, -14.6, -12.7, -11.4], "optB88-vdW": [-17.6, -14.8, -12.9, -11.5], "HSE06-D3(BJ)": [-16.8, -14.2, -12.4, -11.0], "ωB97M-V": [-18.0, -15.2, -13.2, -11.8], "spread": [1.4, 1.2, 1.0, 0.9]}, "log10_rate_per_site_per_second_if_it_were_the_only_reaction": {"r²SCAN+rVV10": [-11.3, -8.8, -7.0, -5.8], "rev-vdW-DF2": [-12.1, -9.4, -7.6, -6.2], "optB88-vdW": [-12.4, -9.6, -7.7, -6.4], "HSE06-D3(BJ)": [-11.5, -8.9, -7.2, -5.9], "ωB97M-V": [-12.8, -9.9, -8.0, -6.6], "spread": [1.5, 1.1, 1.0, 0.8]}}, {"equation": "Mo(NtBu)₂(NMe₂)* + H₂ → MoH(NtBu)(NHtBu)(NMe₂)*", "note": "By r²SCAN+rVV10 at 250 °C its product mostly falls back, so its rate rests on the assumed further step, and would be higher if that is quicker.", "vibrations": "calculated", "over_its_transition_state_from_the_bound_molecule": {"log10_prefactor_per_second_at_250_C": 10.8, "log10_rate_constant_per_second": {"r²SCAN+rVV10": [-5.5, -2.3, -0.2, 1.3], "rev-vdW-DF2": [-6.2, -2.9, -0.8, 0.8], "optB88-vdW": [-7.7, -4.1, -1.8, 0.0], "HSE06-D3(BJ)": [-7.2, -3.8, -1.4, 0.2], "ωB97M-V": [-8.1, -4.5, -2.0, -0.3], "spread": [2.6, 2.2, 1.8, 1.6]}}, "log10_rate_per_site_per_second_if_it_were_the_only_reaction": {"r²SCAN+rVV10": [-13.2, -11.5, -11.4, -11.4], "rev-vdW-DF2": [-14.0, -12.7, -12.5, -12.3], "optB88-vdW": [-15.0, -12.7, -12.5, -12.3], "HSE06-D3(BJ)": [-14.6, -11.6, -11.2, -11.2], "ωB97M-V": [-15.6, -12.2, -10.8, -10.8], "spread": [2.4, 1.2, 1.7, 1.5]}}]}, "notes_on_the_results": {"doubts": ["The fragment is taken as given. By r²SCAN+rVV10 at 250 °C and 10 Pa it forms at 10^4.1 s⁻¹ for each site.", "D3's coefficients for Mo switch near these structures, by a step of about 0.10 eV for each such atom, so HSE06-D3(BJ)'s values are less sure."]}, "run_times": ["r²SCAN+rVV10 relaxation, with the learned potential PET-MAD choosing the steps, 13 runs (131 to 141 atoms): 93 to 323 s each on 16 vCPUs (AMD EPYC, Intel Xeon).", "r²SCAN+rVV10 single point, with a search for lower electronic states, 19 runs (131 to 141 atoms): 210 to 574 s each on 16 vCPUs (AMD EPYC, Intel Xeon).", "r²SCAN+rVV10 relaxation of a molecule in the DFT code, with the learned potential PET-MAD choosing the steps, 2 runs (2 to 10 atoms): 13 to 20 s each on 8 vCPUs (AMD EPYC).", "r²SCAN+rVV10 single point of a molecule in the DFT code, with a search for lower electronic states, 2 runs (2 to 10 atoms): 18 to 22 s each on 8 vCPUs (AMD EPYC).", "search for the step's paths with the learned potential PET-MAD and D3(BJ), 2 runs (141 atoms): 1,609 to 1,632 s each on 16 vCPUs (Intel Xeon).", "first guesses at the step's saddles with the learned potential PET-MAD and D3(BJ), 2 runs (141 atoms): 361 to 658 s each on 16 vCPUs (AMD EPYC, Intel Xeon).", "searches for saddles and their ends with a learned potential, and not DFT, 6 runs (141 atoms): 5 to 100 s each on one shared H100.", "turning groups about their bonds, with no energies, 2 runs: 3 to 4 s each on 4 vCPUs (AMD EPYC).", "checks of the proposed structures with the learned potential PET-MAD and D3(BJ), 2 runs (141 atoms): 272 to 473 s each on 8 vCPUs (AMD EPYC, Intel Xeon).", "r²SCAN+rVV10 search for saddles and their ends in the DFT code, with the learned potential PET-MAD choosing the steps, 2 runs (141 atoms): 1,229 to 1,912 s each on 32 vCPUs (AMD EPYC).", "anneals by molecular dynamics, and relaxations with a learned potential, and not DFT, 2 runs (131 to 141 atoms): 51 to 55 s each on one shared H100.", "rev-vdW-DF2 single point of a molecule in the DFT code, with a search for lower electronic states, 2 runs (2 to 10 atoms): 10 to 16 s each on 8 vCPUs (AMD EPYC).", "optB88-vdW single point of a molecule in the DFT code, with a search for lower electronic states, 2 runs (2 to 10 atoms): 10 to 17 s each on 8 vCPUs (AMD EPYC).", "HSE06-D3(BJ) single point of a molecule in the DFT code, with a search for lower electronic states, 2 runs (2 to 10 atoms): 9 to 19 s each on 8 vCPUs (AMD EPYC).", "ωB97M-V single point of a molecule in the DFT code, with a search for lower electronic states, 2 runs (2 to 10 atoms): 25 to 47 s each on 8 vCPUs (AMD EPYC).", "rev-vdW-DF2 single point, with a search for lower electronic states, 3 runs (139 to 141 atoms): 61 to 79 s each on 16 vCPUs (AMD EPYC).", "optB88-vdW single point, with a search for lower electronic states, 3 runs (139 to 141 atoms): 65 to 117 s each on 16 vCPUs (AMD EPYC).", "HSE06-D3(BJ) single point, with a search for lower electronic states, 3 runs (139 to 141 atoms): 587 to 849 s each on 16 vCPUs (AMD EPYC, Intel Xeon).", "ωB97M-V single point, with a search for lower electronic states, 3 runs (139 to 141 atoms): 1,928 to 2,526 s each on 16 vCPUs (AMD EPYC, Intel Xeon).", "rev-vdW-DF2 single points on 4 structures in the DFT code, with a search for lower electronic states (141 atoms): 272 s on 16 vCPUs (AMD EPYC).", "optB88-vdW single points on 4 structures in the DFT code, with a search for lower electronic states (141 atoms): 269 s on 16 vCPUs (AMD EPYC).", "HSE06-D3(BJ) single points on 4 structures in the DFT code, with a search for lower electronic states (141 atoms): 2,327 s on 16 vCPUs (AMD EPYC).", "ωB97M-V single points on 4 structures in the DFT code, with a search for lower electronic states (141 atoms): 8,495 s on 16 vCPUs (AMD EPYC).", "rev-vdW-DF2 single points on 3 structures in the DFT code, with a search for lower electronic states (141 atoms): 191 s on 16 vCPUs (AMD EPYC).", "optB88-vdW single points on 3 structures in the DFT code, with a search for lower electronic states (141 atoms): 323 s on 16 vCPUs (Intel Xeon).", "HSE06-D3(BJ) single points on 3 structures in the DFT code, with a search for lower electronic states (141 atoms): 2,067 s on 16 vCPUs (AMD EPYC).", "ωB97M-V single points on 3 structures in the DFT code, with a search for lower electronic states (141 atoms): 5,724 s on 16 vCPUs (AMD EPYC).", "r²SCAN+rVV10 force constants by finite differences in the DFT code, 9 runs (131 to 141 atoms): 107 to 1,644 s each on 16 vCPUs (AMD EPYC, Intel Xeon).", "r²SCAN+rVV10 force constants by finite differences in the DFT code, 2 runs (2 to 10 atoms): 25 to 203 s each on 8 vCPUs (AMD EPYC)."]}